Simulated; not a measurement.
{"formula": "Mn7O12", "space_group": "Im-3", "property": "magnetic ground state among collinear orders", "method": {"name": "r²SCAN+U (U = 1.7 eV on Mn)", "program": "dft", "known_error": "On oxides and halides with a U in our tests, it told rightly whether a magnet has a net moment or is an antiferromagnet in 158 of 184, missed measured ordered moments by 0.3 μB on average, and gave an order to 10 of 11 that really have none. Its competing phases and elements may have used any of our builds. Put on one zero, their energies agreed within 0.13 meV per atom in nine of ten, but about one magnetic run in fifty ended in another state."}, "notes": ["The moments are spins alone, and a site's is that within a sphere whose radius is about 0.4 of its atom's shortest bond.", "A label such as Mn1 counts that element's sites, in the structure's order.", "The polarisation is averaged over about 0.1 eV."], "caution": "Some of these results are doubtful; see the notes after them.", "structure": {"cell": {"a": 7.247}, "sites": [["Mn", "6b", 0, 0.5, 0.5], ["Mn", "8c", 0.25, 0.25, 0.25], ["O", "24g", 0, 0.1881, 0.3148]], "relaxed_in": "r²SCAN+U (U = 1.7 eV on Mn)", "starting_structure": "a calculated one from the Materials Project"}, "values": {"magnetic_order": "ferromagnetic", "kind_of_order_is_decided_in_this_method": false, "net_moment_μB_per_formula_unit": 25.0, "magnetisation_T": 1.53, "site_moments_μB": {"Mn1": 3.38, "Mn2": 2.94, "O": -0.03}, "spin_polarisation_at_fermi_level_percent": 100, "whole_band_gap_of_the_insulating_spin_eV": 2.91, "list_of_orders": [{"order": "parallel spins", "energy_meV_per_magnetic_atom": 0}, {"order": "spins opposed in 1/3 of the Mn1–Mn2 pairs at 3.14 Å and none of the Mn2–Mn2 pairs at 3.62 Å", "energy_meV_per_magnetic_atom": 9.7}, {"order": "spins opposed in 1/4 of the Mn1–Mn2 pairs at 3.14 Å and half of the Mn2–Mn2 pairs at 3.62 Å", "energy_meV_per_magnetic_atom": 20}, {"order": "spins opposed in half of the Mn1–Mn2 pairs at 3.14 Å and all of the Mn2–Mn2 pairs at 3.62 Å", "energy_meV_per_magnetic_atom": 73}]}, "ground_state": {"method": "r²SCAN+U", "program": "dft", "energy_above_hull_meV_per_atom": 41}, "notes_on_the_results": {"notes": ["By their coarse meshes of k-points, the list's energies can be several meV off.", "The pairs that O bridges at over 140° are Mn–O–Mn at 3.62 Å (141°).", "This is the lowest state found from ten collinear starts. The list's distances and energies, per Mn, are from rougher runs with fewer k-points, on the structure relaxed from parallel spins. With the two compared states relaxed and with the full k-points, the best other state lies 9.2 meV per Mn higher. The list leaves out further states, from +21 up.", "The electrons with a U may settle in several states, and this is the lowest that a search found in this cell.", "It is a half-metal, with its gap in the minority spin.", "The crystal comes out as a metal with its U, which suits insulators: a U favours moments, and an order of charges or orbitals that would open a gap can be missed."]}}